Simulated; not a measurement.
{"series": "dissociative adsorption, as the reaction changes (crystal: GaN; face: (10-10); cover of the other sites: none; a guest atom: with one Mg atom in the nearest like top site that isn't bonded to the site; at two bonded surface atoms (bare Ga and bare N))", "what_changes": "the reaction", "about": "These values are gathered from the members' own records, and the series may have further members that aren't given here. A pair of members is compared in the methods that have both. The methods disagree on it if two put it in opposite orders, each by more than any stated margin, and it's otherwise too close to tell if one is within that margin. Signs are counted likewise. A percentage is null where the mean size is within the margin. Agreement between methods doesn't show that they're right.", "quantities": [{"quantity": "the barrier from the lowest earlier minimum on the surface to the saddle, in eV", "methods_and_checks": ["Plane-wave PAW DFT on slabs in the DFT code, with no zero-point terms. A learned potential proposed the structures, r²SCAN+rVV10 converged them, and any other method is a single point on those. This sort of step missed our check against measurements. Against 3 measured activation energies of hydrides' and HCl's sticking on Si(001) and Ge(001), with zero-point terms added and the lowest of our mechanisms for each, r²SCAN+rVV10 was off by 0.33 eV on average (98% of their mean size), and too low in each. On the same structures the error was 0.26 eV (77%) in HSE06-D3(BJ), 0.21 eV (62%) in rev-vdW-DF2, 0.19 eV (57%) in RPBE. An apparent activation energy of sticking is only a rough measure of the saddle's energy from the gas. RPBE has no dispersion term, so can put a state that dispersion binds, as it does a large adsorbed molecule, far too high. The methods' agreement is therefore also counted without it."], "members": [{"member": "Ga(CH₃)₃(g) → Ga(CH₃)₂* + CH₃*", "note": "Its own record lists a doubt.", "r²SCAN+rVV10": 0.06, "HSE06-D3(BJ)": 0.05, "rev-vdW-DF2": 0.04, "RPBE": 0.01}, {"member": "NH₃(g) → NH₂* + H*", "note": "Its own record lists a doubt.", "r²SCAN+rVV10": 0.93, "HSE06-D3(BJ)": 0.91, "rev-vdW-DF2": 0.91, "RPBE": 0.87}], "agreement": {"margin": 0.03, "all methods but RPBE": {"on_each_member's_sign": {"agree": 2, "disagree": 0}, "on_each_pair's_order": {"agree": 1, "disagree": 0}}, "all methods": {"on_each_member's_sign": {"agree": 1, "disagree": 0, "too_close_to_tell": 1}, "on_each_pair's_order": {"agree": 1, "disagree": 0}}, "HSE06-D3(BJ) against r²SCAN+rVV10": {"on_each_member's_sign": {"agree": 2, "disagree": 0}, "on_each_pair's_order": {"agree": 1, "disagree": 0}, "mean_difference": -0.015, "mean_absolute_difference_as_percent_of_the_mean_size": 3.0, "mean_absolute_difference_in_changes_between_members_as_percent_of_their_mean_size": 1.1}, "rev-vdW-DF2 against r²SCAN+rVV10": {"on_each_member's_sign": {"agree": 2, "disagree": 0}, "on_each_pair's_order": {"agree": 1, "disagree": 0}, "mean_difference": -0.02, "mean_absolute_difference_as_percent_of_the_mean_size": 4.0, "mean_absolute_difference_in_changes_between_members_as_percent_of_their_mean_size": 0.0}, "RPBE against r²SCAN+rVV10": {"on_each_member's_sign": {"agree": 1, "disagree": 0, "too_close_to_tell": 1}, "on_each_pair's_order": {"agree": 1, "disagree": 0}, "mean_difference": -0.055, "mean_absolute_difference_as_percent_of_the_mean_size": 11.1, "mean_absolute_difference_in_changes_between_members_as_percent_of_their_mean_size": 1.1}}}, {"quantity": "the largest rise on the whole way from the reactants to the products, any desorption included, in eV", "methods_and_checks": ["Plane-wave PAW DFT on slabs in the DFT code, with no zero-point terms. A learned potential proposed the structures, r²SCAN+rVV10 converged them, and any other method is a single point on those. This sort of step missed our check against measurements. Against 3 measured activation energies of hydrides' and HCl's sticking on Si(001) and Ge(001), with zero-point terms added and the lowest of our mechanisms for each, r²SCAN+rVV10 was off by 0.33 eV on average (98% of their mean size), and too low in each. On the same structures the error was 0.26 eV (77%) in HSE06-D3(BJ), 0.21 eV (62%) in rev-vdW-DF2, 0.19 eV (57%) in RPBE. An apparent activation energy of sticking is only a rough measure of the saddle's energy from the gas. RPBE has no dispersion term, so can put a state that dispersion binds, as it does a large adsorbed molecule, far too high. The methods' agreement is therefore also counted without it."], "members": [{"member": "Ga(CH₃)₃(g) → Ga(CH₃)₂* + CH₃*", "note": "Its own record lists a doubt.", "r²SCAN+rVV10": 0.06, "HSE06-D3(BJ)": 0.05, "rev-vdW-DF2": 0.04, "RPBE": 0.01}, {"member": "NH₃(g) → NH₂* + H*", "note": "Its own record lists a doubt.", "r²SCAN+rVV10": 0.93, "HSE06-D3(BJ)": 0.91, "rev-vdW-DF2": 0.91, "RPBE": 0.87}], "agreement": {"margin": 0.03, "all methods but RPBE": {"on_each_member's_sign": {"agree": 2, "disagree": 0}, "on_each_pair's_order": {"agree": 1, "disagree": 0}}, "all methods": {"on_each_member's_sign": {"agree": 1, "disagree": 0, "too_close_to_tell": 1}, "on_each_pair's_order": {"agree": 1, "disagree": 0}}, "HSE06-D3(BJ) against r²SCAN+rVV10": {"on_each_member's_sign": {"agree": 2, "disagree": 0}, "on_each_pair's_order": {"agree": 1, "disagree": 0}, "mean_difference": -0.015, "mean_absolute_difference_as_percent_of_the_mean_size": 3.0, "mean_absolute_difference_in_changes_between_members_as_percent_of_their_mean_size": 1.1}, "rev-vdW-DF2 against r²SCAN+rVV10": {"on_each_member's_sign": {"agree": 2, "disagree": 0}, "on_each_pair's_order": {"agree": 1, "disagree": 0}, "mean_difference": -0.02, "mean_absolute_difference_as_percent_of_the_mean_size": 4.0, "mean_absolute_difference_in_changes_between_members_as_percent_of_their_mean_size": 0.0}, "RPBE against r²SCAN+rVV10": {"on_each_member's_sign": {"agree": 1, "disagree": 0, "too_close_to_tell": 1}, "on_each_pair's_order": {"agree": 1, "disagree": 0}, "mean_difference": -0.055, "mean_absolute_difference_as_percent_of_the_mean_size": 11.1, "mean_absolute_difference_in_changes_between_members_as_percent_of_their_mean_size": 1.1}}}, {"quantity": "the saddle's energy from the gas, in eV", "methods_and_checks": ["Plane-wave PAW DFT on slabs in the DFT code, with no zero-point terms. A learned potential proposed the structures, r²SCAN+rVV10 converged them, and any other method is a single point on those. This sort of step missed our check against measurements. Against 3 measured activation energies of hydrides' and HCl's sticking on Si(001) and Ge(001), with zero-point terms added and the lowest of our mechanisms for each, r²SCAN+rVV10 was off by 0.33 eV on average (98% of their mean size), and too low in each. On the same structures the error was 0.26 eV (77%) in HSE06-D3(BJ), 0.21 eV (62%) in rev-vdW-DF2, 0.19 eV (57%) in RPBE. An apparent activation energy of sticking is only a rough measure of the saddle's energy from the gas. RPBE has no dispersion term, so can put a state that dispersion binds, as it does a large adsorbed molecule, far too high. The methods' agreement is therefore also counted without it."], "members": [{"member": "Ga(CH₃)₃(g) → Ga(CH₃)₂* + CH₃*", "note": "Its own record lists a doubt.", "r²SCAN+rVV10": -1.81, "HSE06-D3(BJ)": -1.94, "rev-vdW-DF2": -1.49, "RPBE": -0.42}, {"member": "NH₃(g) → NH₂* + H*", "note": "Its own record lists a doubt.", "r²SCAN+rVV10": -0.67, "HSE06-D3(BJ)": -0.67, "rev-vdW-DF2": -0.55, "RPBE": -0.11}], "agreement": {"margin": 0.03, "all methods but RPBE": {"on_each_member's_sign": {"agree": 2, "disagree": 0}, "on_each_pair's_order": {"agree": 1, "disagree": 0}}, "all methods": {"on_each_member's_sign": {"agree": 2, "disagree": 0}, "on_each_pair's_order": {"agree": 1, "disagree": 0}}, "HSE06-D3(BJ) against r²SCAN+rVV10": {"on_each_member's_sign": {"agree": 2, "disagree": 0}, "on_each_pair's_order": {"agree": 1, "disagree": 0}, "mean_difference": -0.065, "mean_absolute_difference_as_percent_of_the_mean_size": 5.2, "mean_absolute_difference_in_changes_between_members_as_percent_of_their_mean_size": 11.4}, "rev-vdW-DF2 against r²SCAN+rVV10": {"on_each_member's_sign": {"agree": 2, "disagree": 0}, "on_each_pair's_order": {"agree": 1, "disagree": 0}, "mean_difference": 0.22, "mean_absolute_difference_as_percent_of_the_mean_size": 17.7, "mean_absolute_difference_in_changes_between_members_as_percent_of_their_mean_size": 17.5}, "RPBE against r²SCAN+rVV10": {"on_each_member's_sign": {"agree": 2, "disagree": 0}, "on_each_pair's_order": {"agree": 1, "disagree": 0}, "mean_difference": 0.975, "mean_absolute_difference_as_percent_of_the_mean_size": 78.6, "mean_absolute_difference_in_changes_between_members_as_percent_of_their_mean_size": 72.8}}}, {"quantity": "the adsorption energy, in eV", "methods_and_checks": ["Plane-wave PAW DFT on slabs in the DFT code, with no zero-point terms. A learned potential proposed the structures, r²SCAN+rVV10 converged them, and any other method is a single point on those. This sort of step missed our check against measurements. Against 3 measured activation energies of hydrides' and HCl's sticking on Si(001) and Ge(001), with zero-point terms added and the lowest of our mechanisms for each, r²SCAN+rVV10 was off by 0.33 eV on average (98% of their mean size), and too low in each. On the same structures the error was 0.26 eV (77%) in HSE06-D3(BJ), 0.21 eV (62%) in rev-vdW-DF2, 0.19 eV (57%) in RPBE. An apparent activation energy of sticking is only a rough measure of the saddle's energy from the gas. RPBE has no dispersion term, so can put a state that dispersion binds, as it does a large adsorbed molecule, far too high. The methods' agreement is therefore also counted without it."], "members": [{"member": "Ga(CH₃)₃(g) → Ga(CH₃)₂* + CH₃*", "note": "Its own record lists a doubt.", "r²SCAN+rVV10": -1.87, "HSE06-D3(BJ)": -2.0, "rev-vdW-DF2": -1.53, "RPBE": -0.43}, {"member": "NH₃(g) → NH₂* + H*", "note": "Its own record lists a doubt.", "r²SCAN+rVV10": -1.6, "HSE06-D3(BJ)": -1.58, "rev-vdW-DF2": -1.46, "RPBE": -0.99}], "agreement": {"margin": 0.03, "all methods but RPBE": {"on_each_member's_sign": {"agree": 2, "disagree": 0}, "on_each_pair's_order": {"agree": 1, "disagree": 0}}, "all methods": {"on_each_member's_sign": {"agree": 2, "disagree": 0}, "on_each_pair's_order": {"agree": 0, "disagree": 1}}, "HSE06-D3(BJ) against r²SCAN+rVV10": {"on_each_member's_sign": {"agree": 2, "disagree": 0}, "on_each_pair's_order": {"agree": 1, "disagree": 0}, "mean_difference": -0.055, "mean_absolute_difference_as_percent_of_the_mean_size": 4.3, "mean_absolute_difference_in_changes_between_members_as_percent_of_their_mean_size": 55.6}, "rev-vdW-DF2 against r²SCAN+rVV10": {"on_each_member's_sign": {"agree": 2, "disagree": 0}, "on_each_pair's_order": {"agree": 1, "disagree": 0}, "mean_difference": 0.24, "mean_absolute_difference_as_percent_of_the_mean_size": 13.8, "mean_absolute_difference_in_changes_between_members_as_percent_of_their_mean_size": 74.1}, "RPBE against r²SCAN+rVV10": {"on_each_member's_sign": {"agree": 2, "disagree": 0}, "on_each_pair's_order": {"agree": 0, "disagree": 1}, "mean_difference": 1.03, "mean_absolute_difference_as_percent_of_the_mean_size": 59.1, "mean_absolute_difference_in_changes_between_members_as_percent_of_their_mean_size": 307.4}}}, {"quantity": "the reaction energy, in eV", "methods_and_checks": ["Plane-wave PAW DFT on slabs in the DFT code, with no zero-point terms. A learned potential proposed the structures, r²SCAN+rVV10 converged them, and any other method is a single point on those. This sort of step missed our check against measurements. Against 3 measured activation energies of hydrides' and HCl's sticking on Si(001) and Ge(001), with zero-point terms added and the lowest of our mechanisms for each, r²SCAN+rVV10 was off by 0.33 eV on average (98% of their mean size), and too low in each. On the same structures the error was 0.26 eV (77%) in HSE06-D3(BJ), 0.21 eV (62%) in rev-vdW-DF2, 0.19 eV (57%) in RPBE. An apparent activation energy of sticking is only a rough measure of the saddle's energy from the gas. RPBE has no dispersion term, so can put a state that dispersion binds, as it does a large adsorbed molecule, far too high. The methods' agreement is therefore also counted without it."], "members": [{"member": "Ga(CH₃)₃(g) → Ga(CH₃)₂* + CH₃*", "note": "Its own record lists a doubt.", "r²SCAN+rVV10": -2.41, "HSE06-D3(BJ)": -2.56, "rev-vdW-DF2": -2.15, "RPBE": -1.08}, {"member": "NH₃(g) → NH₂* + H*", "note": "Its own record lists a doubt.", "r²SCAN+rVV10": -2.39, "HSE06-D3(BJ)": -2.35, "rev-vdW-DF2": -2.24, "RPBE": -1.84}], "agreement": {"margin": 0.03, "all methods but RPBE": {"on_each_member's_sign": {"agree": 2, "disagree": 0}, "on_each_pair's_order": {"agree": 0, "disagree": 1}}, "all methods": {"on_each_member's_sign": {"agree": 2, "disagree": 0}, "on_each_pair's_order": {"agree": 0, "disagree": 1}}, "HSE06-D3(BJ) against r²SCAN+rVV10": {"on_each_member's_sign": {"agree": 2, "disagree": 0}, "on_each_pair's_order": {"agree": 0, "disagree": 0, "too_close_to_tell": 1}, "mean_difference": -0.055, "mean_absolute_difference_as_percent_of_the_mean_size": 4.0, "mean_absolute_difference_in_changes_between_members_as_percent_of_their_mean_size": null}, "rev-vdW-DF2 against r²SCAN+rVV10": {"on_each_member's_sign": {"agree": 2, "disagree": 0}, "on_each_pair's_order": {"agree": 0, "disagree": 0, "too_close_to_tell": 1}, "mean_difference": 0.205, "mean_absolute_difference_as_percent_of_the_mean_size": 8.5, "mean_absolute_difference_in_changes_between_members_as_percent_of_their_mean_size": null}, "RPBE against r²SCAN+rVV10": {"on_each_member's_sign": {"agree": 2, "disagree": 0}, "on_each_pair's_order": {"agree": 0, "disagree": 0, "too_close_to_tell": 1}, "mean_difference": 0.94, "mean_absolute_difference_as_percent_of_the_mean_size": 39.2, "mean_absolute_difference_in_changes_between_members_as_percent_of_their_mean_size": null}}}]}